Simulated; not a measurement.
{"material": "Ce(001) on Hf-ended HfB₂(0001) (aluminium diboride structure)", "family": "metal films on borides", "design": {"metal": "Ce(001)", "substrate": "HfB2(0001):Hf"}, "method": "The DFT code. r²SCAN+rVV10 with PAW at 450 eV, with spin where the film is Fe, Co, Ni or Cr. A film of four planes (six for Ga, Sb and Bi) is strained to share a cell with the ceramic's slab, usually of up to 140 atoms. PET-MAD picks the best of 16 placings, and DFT relaxes the ceramic's upper half and the film's two nearest planes, with the rest of the film rigid. Each material's crystal and surface energy were calculated once beforehand, and aren't among a design's timed runs.", "check_against_measurements": {"summary": "The work of adhesion was compared with published wetting, mostly read at second hand (Samsonov 1973, Passerone 2006 and 2007, and others). Nearly all is of liquid drops, whose works were divided by 0.78, the median ratio of the liquids' measured tensions to the calculated surface energies. On 18 pairs, changes were 1.21 J/m² off, against 1.36 for predicting none. All 18 were calculated to wet fully, though 13 were measured at over 90°, perhaps on oxidised faces. Each value is then twice the metal's surface energy, whatever the substrate. With one disputed pair, Cu on TiB₂, the method is no better than predicting no change. The height is unchecked. Those pairs are all on TiB₂, ZrB₂ and HfB₂, so the other borides are unchecked, as are films of Sb, Bi and compounds.", "properties": {"work of adhesion": {"bar": "missed, with an error in a change of 1.21 J/m² where at most 0.45 was allowed, and 55% of signs right where 80% were needed", "least_change_taken_as_resolved": "1.3 J/m²"}}}, "no_result": "A structure did not settle.", "run_times": ["search of a film's placings with PET-MAD (170 atoms): 104 s on 16 vCPUs (AMD EPYC).", "r²SCAN+rVV10 relaxation of a slab, 13 runs (44 to 170 atoms): 4,933 to 8,620 s each on 16 vCPUs (AMD EPYC, Intel Xeon).", "r²SCAN+rVV10 relaxation of a slab (126 atoms): 116 s on 16 vCPUs (Intel Xeon)."]}